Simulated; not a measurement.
{"step": "Al(EtCp)* → Al* + (EtCp)*", "abbreviations": {"EtCp": "ethylcyclopentadienyl, C7H9"}, "face": "NiAl(110)", "about": "Part of a network of reactions for the thermal atomic layer deposition of NiAl on itself. The slab was cut from the crystal at rev-vdW-DF2's lattice (a = 2.881 Å), and is 6.2 Å thick, with its lowest 50% of atoms held and Al and Ni outermost. In rev-vdW-DF2 it had the lowest surface energy of 8 endings of 5 low-index faces that aren't polar, each in its smallest cell, at chemical potentials midway between those of the film's equilibria with its two neighbouring solids. In rev-vdW-DF2's tests of this slab with Cl, CO and an adatom, a finer k-mesh than the energies' moved an energy of adsorption by up to 0.02 eV (1.2%), a wider cell (where the site was the same) by 0.01 eV (1.1%), and more held layers by 0.04 eV (2.9%), where the percentages are of those energies' mean size.", "method": "Plane-wave PAW DFT in our DFT code. rev-vdW-DF2 made the structures and vibrations, from starts that learned potentials proposed, and r²SCAN+rVV10, optB88-vdW and RPBE are single points on those structures. optB88-vdW is close kin to rev-vdW-DF2, so their agreement shows little, and RPBE has no dispersion, so it binds large fragments too weakly. A star marks what is adsorbed. Each fragment is alone in its cell on a clean face, where a film that grows is crowded and rough. Energies are electronic, with no zero-point energy unless they say so. The slab is Al32Ni32, with its lowest 32 atoms held, in a cell of 0.94 nm² by 25 Å, with a dipole correction. Its k-mesh is 2×2 shifted for structures and 3×3 for energies, which are extrapolated from a Gaussian smearing of 0.2 eV. Each energy had a search for lower electronic states. rev-vdW-DF2's also tested for a magnet, and the other methods have spin only where it found one. Wavenumbers are with the slab held still, so by the reduced mass the stretch of a bond to one of its atoms is too low, by up to about half where that atom is much the lighter. Reactants and products are each at their lowest found, and apart, from runs that aren't among those timed here. Free molecules and solids were relaxed in rev-vdW-DF2 too, in cells and meshes of their own, and each method has one cutoff for them and the slab. Atoms count as bonded within 1.22 times the sum of their covalent radii plus 0.1 Å, and hollows of different stacking aren't told apart.", "search": "The learned potential PET-MAD began 32 scans, and refined the lowest, which it also tried at 24 other places. Another learned potential climbed from 32 copies of the lowest tops. DFT tried 4 of the lowest paths, and a lower one may exist. Moves between sites and conformers are taken to be faster than the step. One calculator jumped between all these structures, which is the likely cause of any warning on its trajectory's energy.", "known_errors": ["Against 15 barriers of small molecules on Ru, Rh, Ir and NiAl, derived from measurements (three are those of functionals that match molecular beams, one of them RPBE), the mean absolute error was 0.41 eV (46% of the mean size) in rev-vdW-DF2, 0.50 (55%) in r²SCAN+rVV10, 0.35 (39%) in optB88-vdW and 0.16 (18%) in RPBE. On average rev-vdW-DF2 put the 7 from the gas 0.56 eV (77%) too low, the 5 splittings on the surface 0.29 eV (31%) too low and the 3 recombinations 0.28 eV (22%) too high. In rev-vdW-DF2, 29 differences between them of over 0.2 eV (0.87 on average) were 58% off, and 86% had the right sign. So rev-vdW-DF2 missed our pass mark (0.2 eV and 25%, with differences under 50% off and 85% right in sign). RPBE met it. Trends between faces are barely tested. No measured case had a halogen, a precursor or a large ligand, or was on Mo or a silicide.", "In all 26 whole reactions that were checked against tabulated enthalpies (of metal halides, carbonyls and RuO₄), all four methods put the way from the gaseous precursor to the film too far uphill, by a mean 1.6 to 1.9 eV a molecule (47% to 57% of the mean size). Their spread doesn't show this error, and how it's shared among the steps is unknown.", "A random 162 steps were searched again on PET-MAD alone, about three times as hard and from another seed. In rev-vdW-DF2 its top was over 0.1 eV lower (about 14% of a typical barrier) in 24, and that much higher in 11. Only 10 of the lower ones were converged saddles that lead to the products, and those were at most 0.5 eV lower.", "As a test of the program alone, VASP made r²SCAN+rVV10 single points on the same structures for 1099 steps of smaller fragments without spin. Its barriers differed from our DFT code's by a mean 0.004 eV (0.6% of their mean size), and by at most 0.03."], "outcome": "The top is a saddle that was converged on DFT's forces, with a negative curvature along its mode. DFT relaxations from its two sides gave the structures before and after it. Those could stop at 0.05 eV/Å, so either may be a shelf and no true minimum.", "top_above_the_reactants_eV": {"rev-vdW-DF2": 1.77, "r²SCAN+rVV10": 2.1, "optB88-vdW": 1.75, "RPBE": 2.36, "range": "0.61 eV, 31% of their mean size (0.35 eV without RPBE)"}, "top_above_the_free_molecule_eV": {"rev-vdW-DF2": -0.78, "r²SCAN+rVV10": -0.97, "optB88-vdW": -0.77, "RPBE": 0.7, "range": "1.67 eV, 207% of their mean size (0.20 eV without RPBE)", "signs": "differ, but only by RPBE's"}, "reaction_energy_eV": {"rev-vdW-DF2": 1.31, "r²SCAN+rVV10": 1.43, "optB88-vdW": 1.43, "RPBE": 1.98, "range": "0.67 eV, 44% of their mean size (0.12 eV without RPBE)", "signs": "agree"}, "rates": {"about": "By transition-state theory, at kT/h over the highest in free energy of the top and the two sides, with no tunnelling, diffusion or count of equivalent paths. Where two fragments meet, a constant is per site, and is to be multiplied by both coverages. The adsorbate's atoms vibrate harmonically on a rigid slab, with imaginary modes and those under 50 cm⁻¹ raised to that, which understates the entropy of what is loosely bound.", "°C": [200, 300, 400], "forward": {"rev-vdW-DF2_zero_point_change_to_the_top_eV": -0.1, "rev-vdW-DF2_prefactor_over_the_top_at_300_°C_per_s": "8.7e+12", "log10_rate_constant_per_s": {"rev-vdW-DF2": [-4.9, -1.7, 0.5], "r²SCAN+rVV10": [-8.4, -4.7, -2.0], "optB88-vdW": [-4.8, -1.6, 0.6], "RPBE": [-11.3, -7.0, -4.0], "range": [6.5, 5.4, 4.6], "range_without_RPBE": [3.6, 3.1, 2.6]}}, "backward": {"rev-vdW-DF2_zero_point_change_to_the_top_eV": -0.02, "rev-vdW-DF2_prefactor_over_the_top_at_300_°C_per_s": "2.6e+13", "log10_rate_constant_per_s": {"rev-vdW-DF2": [8.7, 9.6, 10.2], "r²SCAN+rVV10": [6.5, 7.7, 8.6], "optB88-vdW": [10.2, 10.8, 11.2], "RPBE": [9.5, 10.2, 10.7], "range": [3.7, 3.1, 2.6], "range_without_RPBE": [3.7, 3.1, 2.6]}}, "from_the_gas": {"about": "Of an ideal gas that is trapped at every collision, and then either leaves or takes this step, on 15 sites a nm².", "collisions_per_site_and_s_at_10_Pa": [7400.0, 6700.0, 6200.0], "log10_chance_per_collision": {"rev-vdW-DF2": [0.0, 0.0, 0.0], "r²SCAN+rVV10": [0.0, 0.0, 0.0], "optB88-vdW": [0.0, 0.0, 0.0], "RPBE": [-12.3, -11.0, -9.9], "range": [12.3, 11.0, 9.9], "range_without_RPBE": [0.0, 0.0, 0.0]}}}, "in_rev-vdW-DF2": {"apart": {"Al(EtCp)*": "Al to 2 Al and 2 Ni", "Al*": "Al to 2 Al and 2 Ni", "(EtCp)*": "C to 1 Al; C to 1 Ni (×2); C to 1 Al and 1 Ni (×2)"}, "along_the_path": {"before": {"eV_against_the_top_on_the_structures_mesh": -1.67, "parting_Al1–C16_Å": 2.25, "bonded": "Al to 2 Al and 2 Ni"}, "top": {"eV_against_the_top_on_the_structures_mesh": 0.0, "parting_Al1–C16_Å": 3.5, "bonded": "Al to 1 Al and 1 Ni; C to 1 Ni; C to 1 Al (×2)"}, "after": {"eV_against_the_top_on_the_structures_mesh": -0.31, "parting_Al1–C16_Å": 4.39, "bonded": "Al to 2 Al and 2 Ni; C to 1 Ni; C to 1 Al"}}, "at_the_top": {"bonds_to_the_slab_Å": {"Al1–Ni(s)": [2.29], "Al1–Al(s)": [2.89], "C10–Ni(s)": [2.18], "C12–Al(s)": [2.4], "C14–Al(s)": [2.44]}, "own_bonds_Å": {"C2–C6": 1.53, "C6–C9": 1.5, "C9–C10": 1.44, "C10–C12": 1.46, "C12–C14": 1.42, "C9–C16": 1.4, "C14–C16": 1.42}, "bader_charge_e": 0.02, "bader_charges_e": {"Al1": 0.6, "C2": 0.03, "C6": 0.04, "C9": -0.05, "C10": -0.15, "C12": -0.28, "C14": -0.2, "C16": -0.07}, "work_function_eV": {"clean": 4.89, "with_it": 4.25}, "d_band_centre_of_the_bonded_atoms_when_clean_eV": -1.53, "largest_move_of_a_slab_atom_Å": 0.15, "wavenumbers_cm-1": "36i 37 52 71 82 87 114 140 191 218 242 244 331 408 548 584 622 719 739 762 770 806 831 891 966 979 1019 1037 1041 1052 1187 1194 1242 1291 1312 1339 1356 1371 1405 1440 1444 1466 2777 2928 2943 2949 2991 3011 3054 3074 3121", "structure_Å": "Al1 0.00 0.00 2.06; C2 4.61 -2.82 3.82; H3 5.44 -3.02 3.11; H4 4.20 -3.79 4.12; H5 5.04 -2.32 4.71; C6 3.52 -1.96 3.17; H7 3.15 -2.51 2.28; H8 2.66 -1.85 3.84; C9 3.99 -0.60 2.75; C10 5.26 -0.31 2.12; H11 6.14 -0.92 2.32; C12 5.37 1.14 2.02; H13 6.33 1.67 1.99; C14 4.15 1.69 2.51; H15 3.95 2.75 2.66; C16 3.33 0.61 2.95; H17 2.36 0.73 3.43; Al(s) -0.82 1.81 -0.03; Ni(s) 0.06 -0.62 -0.14; Ni(s) 5.07 -0.62 -0.04; Al(s) 4.13 1.80 0.08"}}, "notes": ["No barrier was sought between the gas and its adsorbed state."], "run_times": ["a search for a fragment's poses with the learned potential PET-MAD (81 atoms): 632 s on 16 vCPUs (AMD EPYC).", "a search for a step's saddles with the learned potential PET-MAD (81 atoms): 2,322 s on 16 vCPUs (AMD EPYC).", "rev-vdW-DF2 search for a saddle and its ends in our DFT code, with the learned potential PET-MAD choosing the steps, 2 runs (81 atoms): 613 to 887 s each on 16 vCPUs (AMD EPYC).", "rev-vdW-DF2 relaxation of a slab in our DFT code (64 atoms): 23 s on 16 vCPUs (AMD EPYC).", "rev-vdW-DF2 single point on a slab in our DFT code, with a search for lower electronic states, 3 runs (64 to 81 atoms): 12 to 272 s each on 16 vCPUs (AMD EPYC).", "r²SCAN+rVV10 single point on a slab in our DFT code, with a search for lower electronic states, 2 runs (64 to 81 atoms): 68 to 129 s each on 16 vCPUs (AMD EPYC).", "optB88-vdW single point on a slab in our DFT code, with a search for lower electronic states, 2 runs (64 to 81 atoms): 25 to 44 s each on 16 vCPUs (AMD EPYC).", "RPBE single point on a slab in our DFT code, with a search for lower electronic states, 2 runs (64 to 81 atoms): 17 to 26 s each on 16 vCPUs (AMD EPYC).", "searches for saddles and their ends with a learned potential, and not DFT (81 atoms): 30 s on one shared H100.", "rev-vdW-DF2 force constants of an adsorbate by finite differences in our DFT code, 3 runs (81 atoms): 281 to 381 s each on 16 vCPUs (AMD EPYC)."]}